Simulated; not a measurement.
{"property": "adsorption energy", "adsorbate": "N2O", "adsorbate_name": "nitrous oxide", "adsorbate_formula": "N2O", "surface": "TiN(111), with a full layer of O in the places of the next N", "series": ["Adsorption of oxidants on TiN(111), with a full layer of O in the places of the next N, changing the oxidant", "Adsorption of N2O on TiN(111), changing how the surface is ended"], "definition": "The energy of the slab with one adsorbate, less those of the relaxed clean slab and the free adsorbate, so that a negative one means binding. It has no zero-point, thermal or spin–orbit term.", "method": "Plane-wave PAW DFT, with a dipole correction and Gaussian smearing of 0.2 eV, extrapolated to none. r²SCAN+rVV10 relaxed the slabs at a cutoff of 570 eV with a shifted 2×2 mesh, and their energies are single points with a shifted 3×3 mesh. rev-vdW-DF2 and vdW-DF2 each relaxed the lowest structure and its references again, with no search of its own (so a looser form may be lower in it) and with the slab scaled to its own lattice, at 510 eV (570 for vdW-DF2). The free adsorbate is in a box, at Γ with 0.01 eV of smearing. The DFT code's cutoffs are the middle of a smooth edge, and its single points have its search for lower electronic states. The slab's runs have no spin.", "slab": "The slab was cut from the bulk crystal, with 7 atomic layers, of which 4 are Ti. The lowest 3 are held at the bulk's places. A held layer of O covers its back. Its cell has 48 Ti, 36 N and 24 O, and one adsorbate on one side, which is 1.08 per nm².", "search": "The learned potential PET-MAD with D3 and another learned potential proposed poses from 208 starts and 24 further moves. DFT took a few steps in 13 trials, and went on to relax 7. The search was for the whole molecule, and didn't look for its reactions, whose products may lie much lower. Starts were put in contact, so a barrier may lie between the gas and a structure here.", "known_errors": "This sort of face wasn't checked against measurements. On others r²SCAN+rVV10 mostly bound small adsorbates too strongly, with mean errors of 23% for atoms, radicals and CO on bare metals, 31% for other molecules there and 41% on bare conducting compounds. Against the RPA on its own structures, on Cu, Ru, Mo and TiN, r²SCAN+rVV10 bound molecules more strongly by 0.42 eV on average (44%, in 38 cases), and atoms and radicals by 0.45 eV (12%, in 17). rev-vdW-DF2 did so by 21% and 13%. In 70 random cases, two searches that were at least as thorough as this one differed by over 0.05 eV in five (by up to 1.2 eV, or about 50%), and in a sixth only one of them found a minimum with the molecule whole. So a lower structure is missed in a few per cent or more. In 25 cases, 1.3 to 2 times the area moved the energy by 0.02 eV on average (1%), and 0.19 at most. On ten metallic faces two more held layers moved CO's and O's energies by 0.06 eV on average (2%), and by 0.13 at most.", "notes": ["The full, ordered layer is an idealised ending."], "adsorption_energy_eV": {"r²SCAN+rVV10": -0.21, "rev-vdW-DF2": -0.16, "vdW-DF2": -0.19}, "agreement": "The 3 functionals agree on the sign. They span 0.05 eV, or 24% of r²SCAN+rVV10's value.", "lower_product_from_another_start": {"about": "So in r²SCAN+rVV10 the whole adsorbate is at best metastable. The barrier to this wasn't calculated and may be high, and other products may lie lower.", "binding": "It is split into N2 (with no bond to the surface) and O (bonded to the surface's Ti). Within the adsorbate 1 N–O bond opened. Within the slab 3 Ti–N bonds opened.", "energy_from_the_same_zero_eV": {"r²SCAN+rVV10": -3.12, "rev-vdW-DF2": -2.76, "vdW-DF2": -4.24}}, "in_r²SCAN+rVV10": {"geometry": {"about": "A bond here is a distance within 0.4 Å of the sum of two covalent radii, or 0.3 Å with H.", "binding": "No atom of it is within bonding distance of the surface, and it has no ordinary hydrogen bond.", "pair_that_comes_nearest_to_a_bond_ang": {"adsorbate O to surface Ti": 3.51}, "height_of_its_lowest_O_over_the_outermost_O_ang": 2.58, "its_most_changed_bonds_free_and_adsorbed_ang": {"N–O": [[1.179, 1.18]], "N–N": [[1.126, 1.126]]}, "largest_move_in_the_slab_but_for_H_ang": {"O": 0.01}, "shortest_distance_to_its_periodic_images_ang": 8.1}, "parts_of_the_energy_eV": {"straining_the_slab": 0.0, "straining_the_adsorbate": 0.0, "joining_the_two_in_those_shapes": -0.21}, "rVV10's_term_within_the_whole_eV": -0.14, "bader_charges_e": {"net_on_the_adsorbate's_atoms": 0.0}, "dipole_of_the_free_adsorbate_debye": 0.12, "work_function_clean_and_covered_eV": [5.64, 5.62], "d_band_centre_of_the_clean_site_from_the_fermi_level_eV": {"Ti": 0.69}, "vibrations": {"about": "Harmonic and unscaled. The slab is fixed. Modes against the surface are rough, and those under 100 cm⁻¹ aren't listed.", "free_per_cm": [2343, 1338, 617, 616], "adsorbed_per_cm": [2337, 1336, 614, 614], "change_of_zero_point_energy_on_adsorption_eV": 0.01}, "structure": {"about": "In Å, from the slab's nearest atom, with z along the outward normal.", "cell_ang": [[10.347, 0.0, 0.0], [-5.174, 8.961, 0.0], [0.0, 0.0, 26.0]], "adsorbate": ["N -1.29 0.99 2.83", "N -0.18 1.19 2.71", "O 0.97 1.39 2.57"], "nearest_atoms_of_the_slab": ["O 0.00 0.00 0.00", "O 2.60 1.49 -0.01", "O -2.59 1.50 -0.01", "O 0.00 2.98 0.00", "Ti 0.87 1.50 -0.93", "Ti -1.72 0.01 -0.93", "O -2.58 -1.49 0.00", "O 2.59 -1.49 0.00", "Ti -1.72 3.00 -0.93", "O 2.59 4.48 0.00"]}}, "as_the_other_functionals_relaxed_it": {"rev-vdW-DF2": {"lattice_longer_by_percent": 0.1, "distance_from_its_O_to_Ti_ang": 3.73}, "vdW-DF2": {"lattice_longer_by_percent": 2.5, "distance_from_its_O_to_Ti_ang": 3.71}}, "orbital_levels_from_the_vacuum_eV": {"about": "An empty level within 1.2 eV of the vacuum is left out.", "r²SCAN+rVV10": {"free_adsorbate": {"highest_filled": -8.64, "lowest_empty": -1.22}}}, "runs_below": "They are those on the slab with its adsorbate, and any that ran out of memory. The references' had like inputs, and are left out with their warnings. The first steps were stopped after six on purpose, which the DFT code can call a failure.", "run_times": ["relaxations with a learned potential, and not DFT (111 atoms): 29 s on one shared H100.", "search for poses with the learned potential PET-MAD-S 1.6.0 and D3 (111 atoms): 614 s on 16 vCPUs (Intel Xeon).", "r²SCAN+rVV10 first steps from several poses in the DFT code, 4 runs (111 atoms): 370 to 1,024 s each on 8 vCPUs (AMD EPYC, Intel Xeon).", "r²SCAN+rVV10 relaxation, 5 runs (111 atoms): 65 to 817 s each on 8 vCPUs (AMD EPYC, Intel Xeon).", "r²SCAN+rVV10 forces at displaced structures, for vibrations, in the DFT code, 2 runs (111 atoms): 2,531 to 3,160 s each on 8 vCPUs (Intel Xeon).", "r²SCAN+rVV10 single point, 5 runs (111 atoms): 303 to 1,564 s each on 8 vCPUs (AMD EPYC, Intel Xeon).", "rev-vdW-DF2 relaxation, 2 runs (111 atoms): 176 to 276 s each on 8 vCPUs (AMD EPYC).", "rev-vdW-DF2 single point, 2 runs (111 atoms): 103 to 192 s each on 8 vCPUs (AMD EPYC, Intel Xeon).", "vdW-DF2 relaxation, 2 runs (111 atoms): 240 to 930 s each on 8 vCPUs (AMD EPYC, Intel Xeon).", "vdW-DF2 single point, 2 runs (111 atoms): 97 to 327 s each on 8 vCPUs (AMD EPYC, Intel Xeon)."]}